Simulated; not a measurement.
{"formula": "LaNiPuO6", "space_group": "P-31c", "property": "relaxed structure and formation energy", "method": {"name": "r²SCAN+U (U = 2.4 eV on Ni)", "program": "dft", "known_error": "On oxides and halides with a U in our tests, it missed measured formation enthalpies by 0.03 eV per atom and volumes by 1% on average."}, "notes": ["A learned potential took the relaxation's first steps, and DFT finished it. No distortion of lower symmetry was looked for, except any that an order of spins or orbitals brings, so the crystal may be unstable against one.", "The values with spin–orbit coupling rest on a further run, with no atom moved and the spins started along c. All the others leave it out. With Pa to Cm we haven't tested the coupling's effect on the formation energy against measurement, and it can differ much between functionals and between programs.", "The hull is built from a list of measured and predicted phases of these elements, in the same method. Most of those were relaxed by a learned potential and then loosely by DFT, which in a few left the potential's cell as it was.", "The energies of the metals with a U, and of O₂, F₂ and Cl₂, each have a shift that is fitted to measured formation enthalpies.", "The density takes Pu's mass number as 244.", "Our list of phases has no other structure of this formula, so none was compared.", "A partly filled 5f shell has several states in r²SCAN, and a calculation can end in one that is up to 0.1 eV per atom above the lowest, with another gap and another ranking of the magnetic orders.", "The moments on plutonium are the spins alone, without the orbital moment, which opposes the spin and is usually as large or larger. The real moments on plutonium, and their order, may be quite different, or they may vanish.", "Plutonium has no stable isotope, so this crystal is radioactive.", "With spin–orbit coupling a gap in r²SCAN+U is usually too narrow, so it needn't be nearer the real one than the gap without.", "r²SCAN+U can choose the wrong magnetic order, or give one to a crystal that really has none."], "caution": "Some of these results are doubtful; see the notes after them.", "values": {"formation_energy_eV_per_atom": -2.611, "energy_above_hull_meV_per_atom": 43, "band_gap_eV": 1.61, "gap_is_direct": false, "least_direct_gap_eV": 1.63, "density_g_per_cm3": 6.99, "volume_Å3_per_atom": 14.19, "magnetic_order": "antiferromagnetic", "kind_of_order_is_decided_in_this_method": false, "net_moment_μB_per_formula_unit": 0.0, "formation_energy_with_spin_orbit_eV_per_atom": -2.684, "band_gap_with_spin_orbit_eV": 1.19, "dimensions_of_bonding": 3, "is_polar": false, "nearest_neighbours_Å": {"Pu–O": 2.0, "Ni–O": 2.07, "La–O": 2.43}, "neighbours": {"La": "6 O at 2.43 Å [LaO₆ octahedron, angles 85 to 95°]", "Ni": "6 O at 2.07 Å [NiO₆ octahedron, angles 82 to 93°]", "Pu": "6 O at 2.00 Å [PuO₆ octahedron, angles 85 to 93°]", "O": "1 Pu at 2.00 Å, 1 Ni at 2.07 Å and 1 La at 2.43 Å"}, "shortest_distances_of_other_pairs_Å": {"Ni–Pu": 3.04}, "lowest_mixture_of_other_formulas": [{"formula": "LaPuO4", "space_group": "R-3m", "share_of_atoms": 0.667, "formation_energy_eV_per_atom": -3.565, "structure_is_by_analogy": true}, {"formula": "Ni7O8", "space_group": "Fm-3m", "share_of_atoms": 0.238, "formation_energy_eV_per_atom": -1.166, "structure_is_from": "our own calculations"}, {"formula": "O2", "share_of_atoms": 0.095}], "energy_above_that_mixture_meV_per_atom": 43}, "structure": {"cell": {"a": 5.268, "c": 10.631}, "sites": [["La", "2b", 0, 0, 0], ["Ni", "2c", "1/3", "2/3", 0.25], ["Pu", "2d", "2/3", "1/3", 0.25], ["O", "12i", 0.0095, 0.3644, 0.6436]], "relaxed_in": "r²SCAN+U (U = 2.4 eV on Ni)", "before_relaxation": {"source": "a calculated one from the Alexandria database", "space_group": "P-31c", "cell": {"a": 5.327, "c": 10.613}, "sites": [["La", "2b", 0, 0, 0], ["Ni", "2c", "1/3", "2/3", 0.25], ["Pu", "2d", "2/3", "1/3", 0.25], ["O", "12i", 0.0113, 0.364, 0.6429]]}}, "notes_on_the_results": {"notes": ["Through its 6 O, La shares corners with 6 Ni and 6 Pu. Through its 6 O, Ni shares edges with 3 Pu, and corners with 6 La. Through its 6 O, Pu shares edges with 3 Ni, and corners with 6 La.", "The formation energy is relative to double hcp La, Ni's fitted energy, distorted δ-Pu (not its usual form, antiferromagnetic in r²SCAN, unlike the real metal) and O₂'s fitted energy.", "The magnetic order is undecided, since the lowest states are too close to rank with confidence.", "The gap depends on the order: in r²SCAN+U and on the same k-points, another state, with a net moment of 1.0 μB per formula unit, has a gap that is 0.07 eV narrower.", "Occupations of the d shells' natural orbitals, out of 1 for each spin, with U = 2.4 eV on Ni: Ni, majority 0.99 × 5 and minority 0.99 × 2, 0.98, 0.16 × 2.", "The band gap is indirect, from M to Γ. The least direct gap lies at M. r²SCAN puts the filled 5f levels of plutonium too high and the empty ones too low, so the real gap may be much wider than r²SCAN's, as it was by 1.5 to 2 eV in our tests of three dioxides."]}, "run_times": {"relaxation_and_ground_state": ["The learned potential PET-OMat, first guess at the structure, which DFT may not use (18 atoms): 11 s on 4 vCPUs (AMD EPYC).", "r²SCAN+U single point, 10 runs: from 7 s (18 atoms, 32 k-points, light settings) to 40 s (36 atoms, 16 k-points, spin-polarised, light settings) on 4 vCPUs, summing to 3.6 min.", "r²SCAN+U single point, 23 runs (spin-polarised): from 11 s (18 atoms, 32 k-points, light settings) to 80 s (36 atoms, 16 k-points, light settings) on 16 vCPUs, summing to 12 min.", "r²SCAN+U relaxation, 3 runs (18 atoms, spin-polarised): from 26 s (48 k-points, 5 steps) to 95 s (196 k-points, 4 steps) on 16 vCPUs, summing to 3.0 min.", "r²SCAN+U single point with band energies, 2 runs (18 atoms, 196 k-points, spin-polarised): 52 s (bands at 9 k-points) and 61 s (bands at 36 k-points) on 16 vCPUs (Intel Xeon).", "r²SCAN+U single point with band energies (18 atoms, 32 k-points, bands at 8 k-points, spin-polarised): 50 s on 4 vCPUs (Intel Xeon).", "r²SCAN+U+SOC single point with band energies, 2 runs (18 atoms, 32 k-points): 34 s (bands at 8 k-points) and 3.6 min (with a search for the band edges over many further k-points) on 16 vCPUs (AMD EPYC).", "Together these used 5.9 vCPU-hours."]}}